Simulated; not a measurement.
{"material": "amorphous Al₀.₆Y₀.₄O₁.₅ on Si", "family": "amorphous insulators on silicon, germanium and other cubic channels", "design": {"channel": "Si", "host": "Al", "guest": "Y", "share": 0.4, "nitrogen": 0}, "what": "one cell of amorphous Al₀.₆Y₀.₄O₁.₅", "formula": "Al26Y18O66", "method": "Quenched from the melt with the learned potential PET-MAD, which also gave the vibrations, and relaxed with its cell in r²SCAN (our DFT code). The gap with vibrations is from one snapshot, so its difference from the gap at rest is noisy. A gap is at Γ. It passes over one filled level for every 20 anions, and up to as many empty ones that are spread over fewer than ten atoms. The optical permittivity is from r²SCAN in VASP.", "check_against_measurements": {"summary": "This method failed its check, against internal photoemission from one group on 12 channels and photoemission from seven groups on silicon. Between channels, a change in the insulator's conduction edge over the channel's valence edge was 0.68 eV off (root mean square), where 0.5 was allowed and predicting no change gives 0.70. A change of insulator was 0.69 eV off for electrons, against 0.64, and 0.87 for holes, against 0.92. Without silica, both were about twice as far off as predicting no change. Against internal photoemission, the conduction edges of insulators other than silica lay 0.5 eV too low on silicon, on average, and 0.5 eV too high on germanium. Barriers for holes were 0.7 eV too high on average, and Al₂O₃'s and HfO₂'s on silicon 0.9 to 2.3 eV too high. Nine of the alloy channels weren't compared, SiGe among them. The channel's gap, which the barrier for electrons subtracts, is unchecked, as are the density, the permittivity and the bonds.", "properties": {}}, "caveats": ["By our own rule, a cell is partly crystallised if its cations' strongest Bragg peak is over half a perfect crystal's. Glassy ones have 0.15 to 0.4 of it, and some lie between.", "The hybrid's gaps of these glasses can miss those of real films by about 2 eV either way. Silica's is 9.9 eV against a measured 8.9 (Afanas'ev and Stesmans, 2000)."], "quench_ps": 13.8, "partly_crystallised": false, "density_g_cm3": 3.962, "optical_permittivity_zz": 3.186, "gap_ev": {"r2scan": 4.565, "hse06": 5.592, "dielectric_dependent_pbe0": 6.947, "dielectric_dependent_pbe0_with_vibrations": 6.558}, "cations": {"Al": {"anions_around": 4.346, "median_bond_angstrom": 1.78}, "Y": {"anions_around": 6.611, "median_bond_angstrom": 2.327}}, "largest_force_left_ev_angstrom": 0.051, "structure_from_learned_potential": {"lattice_angstrom": [[11.234, 0.0, 0.0], [0.0, 11.234, 0.0], [0.0, 0.0, 11.234]], "sites_fractional": [["Al", 0.1924, 0.4572, 0.2158], ["O", 0.6954, 0.8582, 0.7883], ["O", 0.4293, 0.0744, 0.9508], ["Y", 0.1031, 0.2986, 0.4541], ["O", 0.1639, 0.5429, 0.7417], ["Y", 0.5878, 0.6887, 0.7397], ["O", 0.0577, 0.3498, 0.6511], ["O", 0.79, 0.636, 0.3951], ["Y", 0.9782, 0.5668, 0.6642], ["O", 0.5749, 0.8186, 0.0924], ["O", 0.7965, 0.6648, 0.6835], ["O", 0.408, 0.6032, 0.6805], ["O", 0.9135, 0.017, 0.6617], ["Y", 0.6583, 0.2498, 0.502], ["O", 0.8197, 0.8377, 0.4847], ["Al", 0.8434, 0.7844, 0.3348], ["Y", 0.9326, 0.3147, 0.8095], ["Y", 0.3452, 0.1308, 0.3542], ["Y", 0.7659, 0.0426, 0.7867], ["O", 0.5863, 0.4846, 0.7733], ["Al", 0.4137, 0.4455, 0.0491], ["O", 0.4804, 0.1169, 0.517], ["O", 0.0695, 0.3612, 0.2076], ["Y", 0.8935, 0.435, 0.2916], ["O", 0.1391, 0.1425, 0.3225], ["Al", 0.3672, 0.8701, 0.2205], ["O", 0.9943, 0.7784, 0.2946], ["Al", 0.18, 0.3816, 0.7451], ["O", 0.1925, 0.9402, 0.8839], ["Y", 0.7824, 0.5288, 0.0193], ["O", 0.4419, 0.7386, 0.2608], ["O", 0.9365, 0.5107, 0.8639], ["Y", 0.0908, 0.9571, 0.3486], ["Al", 0.3903, 0.7278, 0.9825], ["Al", 0.3926, 0.2249, 0.6088], ["O", 0.5661, 0.9063, 0.3981], ["Al", 0.8418, 0.9878, 0.5288], ["Al", 0.86, 0.1506, 0.3092], ["O", 0.7076, 0.9899, 0.9991], ["O", 0.7403, 0.7061, 0.9342], ["O", 0.7528, 0.3576, 0.1522], ["O", 0.6174, 0.2018, 0.832], ["Al", 0.7592, 0.7055, 0.5384], ["O", 0.502, 0.5469, 0.392], ["O", 0.7006, 0.4042, 0.3693], ["Al", 0.1271, 0.6069, 0.4152], ["Al", 0.4546, 0.4517, 0.6922], ["O", 0.7739, 0.3106, 0.6702], ["O", 0.4758, 0.8824, 0.6281], ["O", 0.8866, 0.1521, 0.9012], ["Al", 0.5558, 0.9818, 0.5351], ["Al", 0.6181, 0.3015, 0.2391], ["O", 0.3081, 0.1962, 0.1569], ["Al", 0.0329, 0.682, 0.1781], ["O", 0.1213, 0.3501, 0.8864], ["O", 0.05, 0.6884, 0.531], ["Al", 0.5457, 0.6809, 0.1577], ["O", 0.2824, 0.9206, 0.3409], ["O", 0.2758, 0.4177, 0.3413], ["O", 0.7577, 0.3696, 0.9092], ["O", 0.3867, 0.1394, 0.7404], ["Y", 0.7417, 0.209, 0.023], ["Al", 0.431, 0.4214, 0.3287], ["O", 0.0958, 0.9802, 0.1192], ["O", 0.6097, 0.684, 0.5479], ["O", 0.3252, 0.3633, 0.7004], ["Y", 0.8983, 0.9505, 0.0649], ["O", 0.5755, 0.1842, 0.1298], ["Al", 0.1733, 0.7852, 0.5504], ["Al", 0.8405, 0.7651, 0.8169], ["O", 0.2761, 0.665, 0.8996], ["O", 0.9149, 0.2703, 0.3889], ["O", 0.6692, 0.6003, 0.2002], ["O", 0.7027, 0.1594, 0.3187], ["O", 0.4863, 0.8042, 0.8806], ["Al", 0.6678, 0.3476, 0.7798], ["O", 0.8949, 0.1289, 0.1568], ["Al", 0.168, 0.8759, 0.0241], ["Al", 0.6537, 0.551, 0.3496], ["O", 0.4407, 0.0069, 0.199], ["Al", 0.4614, 0.2028, 0.8653], ["O", 0.9068, 0.0289, 0.3943], ["Al", 0.4322, 0.1265, 0.0958], ["O", 0.2595, 0.4745, 0.0773], ["O", 0.1442, 0.6038, 0.2563], ["O", 0.1124, 0.925, 0.5397], ["O", 0.2399, 0.7947, 0.6913], ["Y", 0.1103, 0.5497, 0.9458], ["O", 0.4993, 0.2815, 0.3565], ["O", 0.4688, 0.6034, 0.0394], ["Y", 0.1173, 0.1868, 0.1344], ["O", 0.5192, 0.3308, 0.6127], ["O", 0.6995, 0.0457, 0.5733], ["O", 0.4942, 0.4141, 0.1816], ["O", 0.9033, 0.9033, 0.8787], ["Y", 0.0561, 0.9108, 0.7456], ["O", 0.034, 0.4829, 0.4353], ["O", 0.4372, 0.338, 0.9391], ["Al", 0.6416, 0.8463, 0.9517], ["O", 0.7915, 0.8681, 0.2163], ["O", 0.3096, 0.828, 0.0783], ["Al", 0.2752, 0.653, 0.7457], ["O", 0.2713, 0.2201, 0.5116], ["O", 0.0738, 0.749, 0.0447], ["O", 0.9928, 0.7311, 0.7713], ["Y", 0.6318, 0.9813, 0.227], ["O", 0.2579, 0.6859, 0.4627], ["Y", 0.3718, 0.9503, 0.7903], ["Y", 0.4485, 0.7391, 0.457], ["O", 0.9355, 0.5682, 0.1335]]}, "structure_after_r2scan": {"lattice_angstrom": [[11.279, -0.15, 0.016], [-0.15, 11.11, -0.253], [0.016, -0.253, 11.238]], "sites_fractional": [["Al", 0.1881, 0.4581, 0.2141], ["O", 0.7021, 0.8544, 0.7892], ["O", 0.4317, 0.0714, 0.9523], ["Y", 0.1029, 0.3023, 0.4509], ["O", 0.1694, 0.5452, 0.7339], ["Y", 0.5943, 0.6937, 0.7227], ["O", 0.0559, 0.3468, 0.6456], ["O", 0.8201, 0.612, 0.4048], ["Y", 0.9886, 0.5705, 0.6559], ["O", 0.5631, 0.8126, 0.0872], ["O", 0.8042, 0.6686, 0.6804], ["O", 0.4158, 0.6017, 0.6702], ["O", 0.9038, 0.995, 0.6554], ["Y", 0.6568, 0.2482, 0.5007], ["O", 0.8033, 0.8343, 0.4619], ["Al", 0.8125, 0.7602, 0.3091], ["Y", 0.9296, 0.3196, 0.8025], ["Y", 0.3358, 0.1265, 0.356], ["Y", 0.7658, 0.0419, 0.7842], ["O", 0.5927, 0.4926, 0.7739], ["Al", 0.417, 0.446, 0.0532], ["O", 0.4718, 0.1105, 0.5179], ["O", 0.0635, 0.362, 0.2022], ["Y", 0.8861, 0.4412, 0.2941], ["O", 0.1318, 0.1395, 0.3237], ["Al", 0.3593, 0.8677, 0.2221], ["O", 0.9718, 0.784, 0.2805], ["Al", 0.1802, 0.381, 0.7359], ["O", 0.1955, 0.9382, 0.8884], ["Y", 0.7943, 0.5339, 0.0], ["O", 0.4262, 0.7345, 0.2607], ["O", 0.9416, 0.5172, 0.8645], ["Y", 0.0782, 0.9526, 0.3571], ["Al", 0.4102, 0.7291, 0.9883], ["Al", 0.3893, 0.2197, 0.6142], ["O", 0.5571, 0.9036, 0.3924], ["Al", 0.8299, 0.9822, 0.5209], ["Al", 0.859, 0.1535, 0.3107], ["O", 0.7063, 0.9914, 0.0012], ["O", 0.755, 0.7172, 0.9417], ["O", 0.7477, 0.3659, 0.153], ["O", 0.617, 0.1957, 0.83], ["Al", 0.7834, 0.7011, 0.5328], ["O", 0.4895, 0.5404, 0.3993], ["O", 0.6889, 0.4064, 0.3725], ["Al", 0.127, 0.6141, 0.4176], ["Al", 0.4587, 0.4517, 0.6977], ["O", 0.7717, 0.3093, 0.6651], ["O", 0.4896, 0.8692, 0.6259], ["O", 0.8843, 0.1604, 0.8941], ["Al", 0.5517, 0.9795, 0.5319], ["Al", 0.6143, 0.309, 0.2409], ["O", 0.3043, 0.192, 0.1575], ["Al", 0.0289, 0.6813, 0.1772], ["O", 0.1217, 0.3545, 0.8763], ["O", 0.0516, 0.7077, 0.5277], ["Al", 0.5453, 0.6848, 0.1734], ["O", 0.2675, 0.9213, 0.3352], ["O", 0.2677, 0.4128, 0.3368], ["O", 0.7554, 0.3688, 0.9028], ["O", 0.3828, 0.1335, 0.743], ["Y", 0.7413, 0.2113, 0.0221], ["Al", 0.4225, 0.4141, 0.329], ["O", 0.0906, 0.9724, 0.1191], ["O", 0.6312, 0.6619, 0.5245], ["O", 0.3276, 0.3638, 0.7031], ["Y", 0.894, 0.945, 0.0711], ["O", 0.574, 0.1854, 0.1303], ["Al", 0.1836, 0.7974, 0.553], ["Al", 0.8482, 0.7704, 0.8166], ["O", 0.2982, 0.6577, 0.8964], ["O", 0.9117, 0.2801, 0.3896], ["O", 0.6691, 0.6545, 0.2603], ["O", 0.7023, 0.1598, 0.3185], ["O", 0.4963, 0.8014, 0.8753], ["Al", 0.662, 0.3444, 0.7735], ["O", 0.8947, 0.1302, 0.1576], ["Al", 0.1696, 0.87, 0.024], ["Al", 0.648, 0.5584, 0.3893], ["O", 0.4363, 0.0061, 0.2018], ["Al", 0.4628, 0.1988, 0.8675], ["O", 0.9038, 0.0379, 0.3992], ["Al", 0.4299, 0.1237, 0.0998], ["O", 0.2632, 0.4763, 0.0799], ["O", 0.1352, 0.6054, 0.2592], ["O", 0.1299, 0.9402, 0.549], ["O", 0.249, 0.7956, 0.6943], ["Y", 0.1275, 0.5491, 0.941], ["O", 0.4919, 0.2769, 0.3559], ["O", 0.4811, 0.5993, 0.0471], ["Y", 0.1132, 0.1792, 0.1382], ["O", 0.5254, 0.3216, 0.6303], ["O", 0.6942, 0.0471, 0.5703], ["O", 0.4939, 0.4157, 0.1859], ["O", 0.9092, 0.9116, 0.8807], ["Y", 0.0582, 0.9198, 0.747], ["O", 0.0419, 0.4883, 0.4505], ["O", 0.4418, 0.339, 0.9385], ["Al", 0.6446, 0.8447, 0.952], ["O", 0.7777, 0.8707, 0.2084], ["O", 0.3117, 0.827, 0.0746], ["Al", 0.2866, 0.6533, 0.7418], ["O", 0.2694, 0.2242, 0.5153], ["O", 0.0828, 0.7339, 0.0427], ["O", 0.9994, 0.7367, 0.7703], ["Y", 0.627, 0.9863, 0.2256], ["O", 0.261, 0.6905, 0.4646], ["Y", 0.3731, 0.9439, 0.795], ["Y", 0.452, 0.7316, 0.4552], ["O", 0.9208, 0.5715, 0.1409]]}, "run_times": ["r²SCAN and HSE06 on the channel's crystal in our DFT code (8 atoms): 26 s on 16 vCPUs (Intel Xeon).", "melt, quench and vibrations of the glass with PET-MAD, 6 runs (110 atoms): 780 to 2,327 s each on 4 vCPUs (AMD EPYC, Intel Xeon).", "r²SCAN relaxation of the glass in our DFT code, 6 runs (110 atoms): 88 to 298 s each on 16 vCPUs (AMD EPYC, Intel Xeon).", "levels of the glass in our DFT code, once with HSE06 and twice with dielectric-dependent PBE0, 6 runs (110 atoms): 151 to 569 s each on 16 vCPUs (AMD EPYC).", "melt and quench of the insulator on the channel with PET-MAD, 10 runs (229 atoms): 846 to 1,497 s each on 16 vCPUs (AMD EPYC, Intel Xeon).", "r²SCAN relaxation of the stack in our DFT code, 10 runs (229 atoms): 102 to 532 s each on 16 vCPUs (AMD EPYC, Intel Xeon)."]}